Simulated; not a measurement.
{"formula": "C4H10CaN8O6", "space_group": "P-1", "property": "refractive index and optical absorption", "method": {"name": "r²SCAN+rVV10 by independent particles, moved to HSE06's gap, without excitons, local fields, phonons or spin–orbit coupling", "program": "dft", "known_error": "In our tests on 54 crystals with direct gaps over 1.2 eV, it missed the refractive index measured below the gap by 3% on average, while Abbe numbers were about a quarter too high, and absorption near the edge was often only half the measured."}, "notes": ["Local fields would lower the index and the absorption most for light polarised perpendicular to its chains.", "The onsets share the error of HSE06's gap. In our tests on 150 semiconductors to which it gave 1 to 4 eV, HSE06 missed the measured gap by 0.3 eV on average, and was up to about 1 eV too narrow in ionic ones.", "Coordinates of k are in the reciprocal axes of the conventional cell.", "The remaining notes are on the crystal's structure and ground state.", "The gap in r²SCAN+rVV10 is typically 20 to 30% too narrow, by our tests."], "structure": {"cell": {"a": 7.362, "b": 7.496, "c": 10.964, "alpha": 76.17, "beta": 88.31, "gamma": 62.94}, "sites": [["Ca", "2i", 0.2003, 0.2352, 0.4563], ["C", "2i", 0.0126, 0.6848, 0.0583], ["C", "2i", 0.1128, 0.261, 0.7578], ["C", "2i", 0.4119, 0.3981, 0.9189], ["C", "2i", 0.4233, 0.6656, 0.2517], ["O", "2i", 0.0035, 0.1214, 0.3504], ["O", "2i", 0.165, 0.5554, 0.5082], ["O", "2i", 0.223, 0.1681, 0.6816], ["O", "2i", 0.2924, 0.7569, 0.3205], ["O", "2i", 0.3807, 0.1319, 0.2775], ["O", "2i", 0.4273, 0.8445, 0.5144], ["N", "2i", 0.0437, 0.5479, 0.262], ["N", "2i", 0.1185, 0.5194, 0.1471], ["N", "2i", 0.1359, 0.1708, 0.8892], ["N", "2i", 0.269, 0.9346, 0.0614], ["N", "2i", 0.288, 0.9805, 0.9457], ["N", "2i", 0.3126, 0.5562, 0.8242], ["N", "2i", 0.4129, 0.5198, 0.7166], ["N", "2i", 0.4207, 0.7477, 0.1222], ["H", "2i", 0.0335, 0.7077, 0.959], ["H", "2i", 0.0896, 0.7784, 0.7227], ["H", "2i", 0.0995, 0.0061, 0.3178], ["H", "2i", 0.2088, 0.6274, 0.4352], ["H", "2i", 0.2478, 0.5428, 0.5816], ["H", "2i", 0.3221, 0.2529, 0.2057], ["H", "2i", 0.3719, 0.3803, 0.0149], ["H", "2i", 0.4054, 0.7543, 0.588], ["H", "2i", 0.3912, 0.8084, 0.4415], ["H", "2i", 0.4734, 0.9496, 0.7286]], "relaxed_in": "r²SCAN+rVV10", "starting_structure": "a measured one from the Crystallography Open Database"}, "values": {"refractive_index_at_long_wavelengths": 1.75, "electronic_permittivity": 3.12, "refractive_index_at_589_nm": 1.82, "refractive_index_at_589_nm_by_polarisation": {"at 29° from a": 1.51, "at 49° from c": 1.8, "at 45° from c": 2.17}, "birefringence_at_long_wavelengths": 0.515, "birefringence_at_589_nm": 0.661, "abbe_number": 11, "onset_of_direct_absorption_at_1_per_μm_eV": 2.94, "onset_above_band_gap_eV": 0.07, "onset_of_direct_absorption_at_10_per_μm_eV": 3.21, "direct_absorption_at_589_nm_per_μm": 0, "efficiency_of_an_ideal_solar_cell_0.5_μm_thick_by_direct_absorption_percent": 5.1}, "ground_state": {"method": "r²SCAN+rVV10", "program": "dft", "energy_above_hull_meV_per_atom": 247, "magnetic_order": "none"}, "notes_on_the_results": {"notes": ["Every transition is moved up by 0.92 eV, which makes the least direct gap 2.89 eV, as in HSE06. The band gap in HSE06 is 2.87 eV, and without phonons nothing is absorbed between the two.", "The transition across r²SCAN+rVV10's least direct gap, at the zone-boundary point k = (0, 0.5, 0), is forbidden or nearly so: its Kane energy 2|p|²/m is under 0.01 eV. No transition at that point up to 3.0 eV higher has a mean Kane energy of 1 eV.", "Some polarisation reaches 1 per μm at 2.91 eV, and each has done so by 3.55 eV. But they don't all reach it at once until 4.65 eV.", "Up to 10 eV, the mean ε₂, smoothed, has peaks of 2.8 at 3.3 eV, 2.6 at 4.7 eV, 0.99 at 6.0 eV and 2.8 at 7.4 eV.", "The mean indices, the absorption, its onsets and the efficiency are from n and k averaged over the three principal polarisations, whose permittivities are the eigenvalues of the complex tensor. The electronic permittivity is the mean of those eigenvalues in the static limit, and so needn't be the mean index squared.", "Sunlight (AM1.5G) offers 2.6 mA/cm² above the band gap of 2.87 eV, of which a film 500 nm thick on a mirror, with no reflection at its front, absorbs 2.2. With only the radiative loss of a perfect absorber with that gap, a film's efficiency would be 5.1%."]}, "run_times": {"this_property": ["HSE06 single point with band energies (58 atoms, 18 k-points, bands at 7 k-points): 37 s on 32 vCPUs (AMD EPYC).", "r²SCAN+rVV10 single point with independent-particle optics, 2 runs (58 atoms, 48 k-points): 38 s (1 k-point for the optics, 84 empty bands) and 12 min (142 empty bands) on 16 vCPUs (AMD EPYC).", "Together these used 3.6 vCPU-hours."]}}